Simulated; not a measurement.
{"formula": "Zn(IO3)2", "space_group": "P2_1", "property": "spin–orbit splittings at the band edges", "method": {"name": "r²SCAN with spin–orbit coupling", "program": "dft", "known_error": "In our tests on 11 semiconductors with no atom heavier than tellurium, r²SCAN's split-off energies were typically 5% under the measured ones (in Carrier and Wei, arXiv:cond-mat/0403409), while its gaps are usually too narrow, and its spin splittings have had only one test against measurement (Sakano et al., arXiv:1205.3005)."}, "notes": ["The bands, and so the gap, were made self-consistent with spin–orbit coupling, with no atom moved.", "Coordinates of k are in the reciprocal axes of the conventional cell.", "The remaining notes are on the crystal's structure and ground state.", "The gap in r²SCAN is typically 20 to 30% too narrow, by our tests."], "values": {"r²SCAN_gap_without_the_coupling_eV": 3.72, "r²SCAN_gap_with_the_coupling_eV": 3.65, "valence_top_at": "near k = (0.5, 0.19, 0)", "conduction_bottom_at": "near k = (0, 0.42, 0)", "valence_spin_splitting_meV": 5, "conduction_spin_splitting_meV": 200, "conduction_spin_splitting_coefficient_α_eV_Å": 1.0}, "measured": ["Measured: band gap 3.9 eV (powder, optical absorption edge).", "Measured: optical gap 3.9 eV (at room temperature, by optical absorption)."], "structure": {"cell": {"a": 5.493, "b": 5.176, "c": 9.42, "beta": 90.47}, "sites": [["Zn", "2a", 0.2312, 0, 0.2449], ["I", "2a", 0.2629, 0.433, 0.5669], ["I", "2a", 0.2698, 0.9139, 0.8995], ["O", "2a", 0.0129, 0.769, 0.3751], ["O", "2a", 0.0929, 0.7167, 0.776], ["O", "2a", 0.1507, 0.7902, 0.066], ["O", "2a", 0.338, 0.2219, 0.419], ["O", "2a", 0.4465, 0.2318, 0.1036], ["O", "2a", 0.4704, 0.2828, 0.6948]], "relaxed_in": "r²SCAN", "starting_structure": "a calculated one from the Materials Project"}, "ground_state": {"method": "r²SCAN", "program": "dft", "energy_above_hull_meV_per_atom": 0, "magnetic_order": "none"}, "notes_on_the_results": {"notes": ["Without the coupling, neither edge is a threefold level that lies clear of the other bands, so no split-off energy is given.", "Spins at the valence edge: the band's two branches lie 5.1 meV apart. The edge is a valley away from the k-points at which time reversal makes them meet, so it has no linear coefficient.", "Spins at the conduction edge: the band's two branches lie 200 meV apart. The edge lies 0.101 Å⁻¹ from the zone-boundary point k = (0, 0.5, 0), where time reversal makes them meet, and 55 meV lower than the band there. Near that point they part by 2αk, with a linear coefficient α of 1.03 eV Å along [0 1 0] and next to nothing across it. The spins keep mostly to one axis, along [0 1 0]. Their component along it makes up 100% of their squared length, with each direction of k weighted by its splitting squared. Rashba's pattern makes up 0% of the spins' squared length, with the same weights."]}, "run_times": {"this_property": ["r²SCAN+SOC single point with band energies (18 atoms, 36 k-points, with a search for the band edges over many further k-points): 80 s on 16 vCPUs (AMD EPYC)."]}}